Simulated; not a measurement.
{"formula": "CrPd5P", "space_group": "P4/mmm", "property": "relaxed structure and formation energy", "method": {"name": "r²SCAN", "program": "dft", "known_error": "On magnetic metals in our tests, it missed measured formation enthalpies by 0.08 eV per atom and volumes by 2% on average. Its competing phases and elements may have used any of our builds. Put on one zero, their energies agreed within 0.13 meV per atom in nine of ten, but about one magnetic run in fifty ended in another state."}, "notes": ["A learned potential took the relaxation's first steps, and DFT finished it. No distortion of lower symmetry was looked for, except any that an order of spins or orbitals brings, so the crystal may be unstable against one.", "The hull is built from a list of measured and predicted phases of these elements, in the same method. Most of those were relaxed by a learned potential and then loosely by DFT, which in a few left the potential's cell as it was.", "In our tests the cohesive energies of 22 transition metals missed by 0.4 eV per atom on average, and a compound carries its elements' errors in proportion.", "The states at the Fermi level are averaged over about 0.1 eV.", "A label such as Pd1 counts that element's sites, in the structure's order.", "Our list of phases has no other structure of this formula, so none was compared.", "r²SCAN puts the magnetic metals Cr, Fe and Co too low in energy beside many of their compounds, so one that has been made can seem unstable, most of all where that element is among its competing phases. In our tests, the formation energies of CoSb, Co₂P, Zr₂Co, HfCo₂, FeGe, FeSi and Cr₃Si lay about 0.1 to 0.2 eV per atom above measured ones, but those of Pt's alloys with Cr or Fe (CrPt₃, FePt, FePt₃ and Fe₃Pt) lay about as far below.", "r²SCAN can give a metal moments that are too large, or that the real one lacks, and can choose the wrong order."], "structure": {"cell": {"a": 3.901, "c": 6.855}, "sites": [["Cr", "1a", 0, 0, 0], ["Pd", "1c", 0.5, 0.5, 0], ["Pd", "4i", 0, 0.5, 0.294], ["P", "1d", 0.5, 0.5, 0.5]], "relaxed_in": "r²SCAN", "before_relaxation": {"source": "a calculated one from the Open Quantum Materials Database", "space_group": "P4/mmm", "cell": {"a": 3.933, "c": 6.892}, "sites": [["Cr", "1a", 0, 0, 0], ["Pd", "1c", 0.5, 0.5, 0], ["Pd", "4i", 0, 0.5, 0.293], ["P", "1d", 0.5, 0.5, 0.5]]}}, "values": {"formation_energy_eV_per_atom": -0.383, "energy_above_hull_meV_per_atom": 0, "cohesive_energy_eV_per_atom": 4.29, "band_gap_eV": 0.0, "states_at_fermi_level_per_eV_per_atom": 0.5, "unenhanced_sommerfeld_coefficient_mJ_per_K2_per_mol_of_atoms": 1.18, "density_g_per_cm3": 9.79, "volume_Å3_per_atom": 14.91, "magnetic_order": "antiferromagnetic", "kind_of_order_is_decided_in_this_method": true, "net_moment_μB_per_formula_unit": 0.0, "dimensions_of_bonding": 3, "is_polar": false, "nearest_neighbours_Å": {"Pd–P": 2.41, "Cr–Pd": 2.76}, "neighbours": {"Cr": "12 Pd (4 at 2.76 and 8 at 2.80 Å) [cuboctahedron]", "Pd1": "4 Cr at 2.76 Å and 8 Pd at 2.80 Å [cuboctahedron]", "Pd2": "2 P at 2.41 Å (108° apart), 7 Pd (4 at 2.76, 2 at 2.80 and 1 at 2.82 Å) and 2 Cr at 2.80 Å", "P": "8 Pd at 2.41 Å [PPd₈ cube]"}, "shortest_distances_of_other_pairs_Å": {"Cr–Cr": 3.9}, "lowest_mixture_of_other_formulas": [{"formula": "Pd3P", "space_group": "Pnma", "share_of_atoms": 0.571, "formation_energy_eV_per_atom": -0.509, "structure_is_from": "the Materials Project"}, {"formula": "CrPd2", "space_group": "Immm", "share_of_atoms": 0.429, "formation_energy_eV_per_atom": -0.161, "structure_is_by_analogy": true}], "energy_above_that_mixture_meV_per_atom": -23}, "notes_on_the_results": {"notes": ["The formation energy is relative to antiferromagnetic bcc Cr, fcc Pd (ferromagnetic in r²SCAN, unlike the real metal; the moments lower that metal by about 10 meV per Pd atom) and black P (measured enthalpies usually start from red P or else from white P, which lies higher).", "The relaxed crystal is itself among the listed phases, one from OQMD."]}, "run_times": {"relaxation_and_ground_state": ["The learned potential PET-OMat, first guess at the structure, which DFT may not use (7 atoms): 9 s on 4 vCPUs (AMD EPYC).", "r²SCAN single point, 11 runs (spin-polarised): from 8 s (7 atoms, 96 k-points) to 36 s (14 atoms, 150 k-points, light settings) on 4 vCPUs (AMD EPYC), summing to 3.1 min.", "r²SCAN single point, 2 runs (14 atoms, spin-polarised): 11 s (192 k-points, light settings) and 14 s (490 k-points) on 16 vCPUs (AMD EPYC).", "r²SCAN relaxation, 2 runs (spin-polarised, 4 steps): 12 s (7 atoms, 384 k-points) and 15 s (14 atoms, 192 k-points) on 16 vCPUs (AMD EPYC).", "r²SCAN single point with band energies (14 atoms, 490 k-points, bands at 123 k-points, spin-polarised): 30 s on 16 vCPUs (AMD EPYC).", "Together these used 35 vCPU-minutes."]}}